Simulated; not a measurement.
{"formula": "Ti", "space_group": "P6/mmm", "property": "Raman spectrum", "method": {"name": "harmonic modes at Γ, from force constants by displacements in r²SCAN", "program": "The DFT code, with our own scripts for the modes and their symmetries", "known_error": "In our tests on 8 metals, half of 23 measured Raman lines were met within 2.1%, but three were 13 to 15% off."}, "notes": ["The lines' areas aren't calculated.", "Scattering by magnons is left out.", "The k-points can move a metal's low modes far: in our tests a denser mesh raised one by half in one metal, and made a large imaginary one real in another."], "caution": "Some of these results are doubtful; see the notes after them.", "structure": {"cell": {"a": 4.604, "c": 2.802}, "sites": [["Ti", "1a", 0, 0, 0], ["Ti", "2d", "1/3", "2/3", 0.5]], "relaxed_in": "r²SCAN", "starting_structure": "a calculated one from the Materials Project"}, "values": {"lines_allowed_by_symmetry": 1, "strongest_line_cm-1": 187, "strongest_line_percent_of_area": null, "strongest_line_efficiency_1e-9_per_cm_per_sr": null, "total_efficiency_1e-9_per_cm_per_sr": null, "lines": [{"frequency_cm-1": 187, "symmetry": "E2g"}], "optical_modes_by_where_symmetry_allows_them": {"Raman": "E2g", "infrared": "A2u + E1u", "neither Raman nor infrared": "B1g"}}, "ground_state": {"method": "r²SCAN", "program": "dft", "energy_above_hull_meV_per_atom": 0, "magnetic_order": "ferrimagnetic", "kind_of_order_is_decided_in_this_method": false}, "notes_on_the_results": {"notes": ["In r²SCAN the crystal has no gap, so any laser would be in resonance.", "A separate calculation of its harmonic spectrum, by frozen waves, found no imaginary mode at its own wavevectors.", "The remaining notes are on the crystal's structure and ground state.", "The magnetic order is undecided, since the lowest states are too close to rank with confidence. DFT often gives a metal weak moments that the real one lacks, so this one's may not be real."]}, "run_times": {"this_property": ["r²SCAN finite-difference Γ-point phonons with their ground state (3 atoms, 4,508 k-points, spin-polarised): 75 s on 16 vCPUs (AMD EPYC)."]}}